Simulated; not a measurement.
{"formula": "Sc8Ag", "space_group": "I4/mmm", "property": "relaxed structure and formation energy", "method": {"name": "r²SCAN", "program": "dft", "known_error": "On alloys and other crystals with few anions or none in our tests, it missed measured formation enthalpies by 0.05 eV per atom and volumes by 1.5% on average. Its competing phases and elements may have used any of our builds. Put on one zero, their energies agreed within 0.13 meV per atom in nine of ten, but about one magnetic run in fifty ended in another state."}, "notes": ["A learned potential took the relaxation's first steps, and DFT finished it. No distortion of lower symmetry was looked for, except any that an order of spins or orbitals brings, so the crystal may be unstable against one.", "The hull is built from a list of measured and predicted phases of these elements, in the same method. Most of those were relaxed by a learned potential and then loosely by DFT, which in a few left the potential's cell as it was.", "In our tests the cohesive energies of 22 transition metals missed by 0.4 eV per atom on average, and a compound carries its elements' errors in proportion.", "The states at the Fermi level are averaged over about 0.1 eV.", "A label such as Sc1 counts that element's sites, in the structure's order.", "The formation energy is relative to hcp Sc (ferromagnetic in r²SCAN, unlike the real metal; the moments lower that metal by about 40 meV per Sc atom) and fcc Ag.", "Our list of phases has no other structure of this formula, so none was compared.", "r²SCAN can give a metal moments that are too large, or that the real one lacks, and can choose the wrong order."], "structure": {"cell": {"a": 10.953, "c": 3.565}, "sites": [["Sc", "8h", 0.3417, 0.3417, 0], ["Sc", "8i", 0.3365, 0, 0], ["Ag", "2a", 0, 0, 0]], "relaxed_in": "r²SCAN", "before_relaxation": {"source": "a calculated one from the Alexandria database", "space_group": "I4/mmm", "cell": {"a": 10.79, "c": 3.628}, "sites": [["Sc", "8h", 0.3406, 0.3406, 0], ["Sc", "8i", 0.3387, 0, 0], ["Ag", "2a", 0, 0, 0]]}}, "values": {"formation_energy_eV_per_atom": 0.03, "energy_above_hull_meV_per_atom": 95, "cohesive_energy_eV_per_atom": 3.87, "band_gap_eV": 0.0, "states_at_fermi_level_per_eV_per_atom": 1.03, "unenhanced_sommerfeld_coefficient_mJ_per_K2_per_mol_of_atoms": 2.44, "density_g_per_cm3": 3.63, "volume_Å3_per_atom": 23.76, "magnetic_order": "ferromagnetic", "kind_of_order_is_decided_in_this_method": true, "net_moment_μB_per_formula_unit": 1.62, "dimensions_of_bonding": 3, "is_polar": false, "nearest_neighbours_Å": {"Sc–Ag": 3.03, "Sc–Sc": 3.1}, "neighbours": {"Sc1": "2 Ag at 3.03 Å and 12 Sc at 3.16 to 3.74 Å", "Sc2": "13 Sc (8 at 3.10 to 3.16 and 5 at 3.56 to 3.74 Å) and 1 Ag at 3.69 Å", "Ag": "8 Sc at 3.03 Å [cube]"}, "shortest_distances_of_other_pairs_Å": {"Ag–Ag": 3.56}, "lowest_mixture_of_other_formulas": [{"formula": "Sc", "share_of_atoms": 0.667}, {"formula": "Sc2Ag", "space_group": "Fd-3m", "share_of_atoms": 0.333, "formation_energy_eV_per_atom": -0.195, "structure_is_from": "Alexandria"}], "energy_above_that_mixture_meV_per_atom": 95}, "run_times": {"relaxation_and_ground_state": ["The learned potential PET-MAD, first guess at the structure, which DFT may not use (9 atoms): 10 s on 4 vCPUs (Intel Xeon).", "r²SCAN single point, 5 runs (9 atoms): from 14 s (81 k-points, spin-polarised) to 43 s (375 k-points, spin-polarised, light settings) on 4 vCPUs (Intel Xeon), summing to 2.6 min.", "r²SCAN single point, 5 runs (spin-polarised): from 13 s (9 atoms, 648 k-points) to 78 s (36 atoms, 80 k-points, light settings) on 16 vCPUs, summing to 3.0 min.", "r²SCAN relaxation, 2 runs (9 atoms, 192 k-points, spin-polarised): 19 s (4 steps) and 33 s (5 steps) on 16 vCPUs.", "r²SCAN single point, 3 runs (spin-polarised, light settings): from 1.9 min (18 atoms, 160 k-points) to 4.6 min (9 atoms, 375 k-points) on 16 vCPUs, summing to 8.7 min.", "r²SCAN single point with band energies (9 atoms, 648 k-points, bands at 130 k-points, spin-polarised): 19 s on 16 vCPUs (AMD EPYC).", "Together these used 3.6 vCPU-hours."]}}